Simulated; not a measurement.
{"material": "Sm on GaN(0001)", "family": "contacts to nitride semiconductors", "design": {"semiconductor": "GaN", "face": "(0001)", "contact": "Sm"}, "name": "Sm on GaN(0001)", "semiconductor": "GaN", "semiconductor_face": "(0001)", "contact": "Sm", "contact_structure": "double hcp", "contact_space_group": "P6_3/mmc", "spin": "none, so any magnetic order is left out", "terminating_element": null, "segregated_element": null, "method": "Periodic cells of alternating semiconductor and contact, each with two interfaces and its own orientation of the contact, which takes the strain. The learned potential PET-MAD chose each cell's endings and arrangement. Our DFT code then relaxed all but the semiconductor's middle in r²SCAN (PAW, 480 eV). A barrier joins r²SCAN's Fermi level to the bulk's HSE06 band edges through the electrostatic potential in that middle, with spin–orbit coupling in the valence edge. It is the named face's, and the interface energy is the mean of that face's and the opposite one's. The interface energy is against the bulk semiconductor and the strained contact, whose strain energy is the learned potential's, at the chemical potentials given, which are in the middle of any range that is left free, and against the pure element for any added atoms. That with no reservoir has each cell at the potentials that favour it least, of those that the two crystals allow. A relaxation has settled once its forces are under 0.12 eV/Å and the next step promises under 0.03 eV, or once they are under 0.35 eV/Å and two steps have gained under 0.03 eV.", "check_against_measurements": {"summary": "This method failed its comparison with measurements on such contacts. Against published electron barriers of 13 contacts on GaN and AlN, it was 1.16 eV off (root mean square), though studies of n-type and p-type layers differ by more than that among themselves. Within one study, the difference between two contacts was 1.00 eV off, which is worse than the 0.42 eV of predicting none. AlGaN₂, BN, most compounds and interface energies are unchecked. That comparison came before the search was made to favour stoichiometric faces, and a rerun of most of its cases was still worse than predicting none. The calculated gaps of GaN and AlN are 3.15 and 5.61 eV, against a measured 3.43 (Liu et al., MRS Proceedings) and 6.02 (Physical Review B 82, 075208, 2010). So these values are this method's, and aren't known to be a real contact's.", "properties": {}}, "known_limit": "Where our DFT code holds a lanthanide's 4f shell in the core, it uses pslibrary's PAW files with an added f projector. That projector was set by agreement with VASP, so a repeat in VASP isn't wholly independent.", "notes": ["on this polar face the barrier is rough, as the potential's slope in the semiconductor's middle is followed in a straight line to the face", "the 4f electrons of Sm are held in the core, as for a trivalent atom", "every interface is clean and at 0 K; the search lets the outer 3 to 4 Å of each crystal mix, which for a reactive metal can take up most or all of the contact, as that may be only 11 Å thick", "the search is short and can miss the lowest arrangement, and the barriers have no image lowering or band bending", "the k-mesh is shifted to leave out the zone's centre, so states at a band's very edge aren't sampled; a negative barrier means that the Fermi level lies in the band, and its size is rough", "VASP supplied the band edges' small steps from the k-mesh to the true extrema, and the spin–orbit shift", "the learned potential was given Y in place of Sm", "in choosing the cells, any more or less N than a stoichiometric face has was priced at whichever end of the semiconductor's range of chemical potentials favours it least", "the search could add or remove outer atoms, so the element that meets the contact needn't be the one that usually ends this face"], "caution": "Some of these results are doubtful; see the notes after them.", "electron_barrier_eV": 1.2, "hole_barrier_eV": 1.95, "hse06_band_gap_eV": 3.15, "interface_energy_J_per_m2": -2.09, "interface_energy_with_no_reservoir_J_per_m2": -1.35, "values_are": "means over the cells", "cells_without_a_result": 0, "barrier_standard_error_eV": 0.27, "barrier_standard_error_is": "from the 0.27 eV by which such a contact's cells usually scatter", "chemical_potentials_against_the_elements_eV": {"Ga": -0.65, "N": -0.65, "Sm": 0.0}, "cells": [{"contact_face": "(0001)", "contact_strains_percent": [0.8, 0.8], "area_angstrom2": 35.2, "formula": "Ga31N36Sm19", "electron_barrier_eV": 1.2, "hole_barrier_eV": 1.95, "interface_energy_J_per_m2": -2.09, "rough_electron_barrier_at_the_opposite_face_eV": 0.36, "depth_of_the_deepest_atom_whose_bonding_differs_from_the_bulks_angstrom": 5.1, "k_mesh": [6, 6, 1], "largest_force_eV_per_angstrom": 0.079, "relaxation_settled": true, "thickest_mixed_layer_angstrom": 4.7, "contact_atoms": 19, "contact_atoms_over_3.6_angstrom_from_the_semiconductors": 6, "structure_from_the_learned_potential": {"lattice_angstrom": [[6.377, 0.0, 0.0], [-3.188, 5.523, 0.0], [-0.995, -1.297, 38.34]], "species": ["Sm", "Sm", "Sm", "Sm", "Sm", "Sm", "N", "N", "N", "N", "Ga", "Ga", "Ga", "Sm", "N", "N", "N", "N", "Ga", "Ga", "Ga", "Ga", "N", "N", "N", "N", "Ga", "Ga", "Ga", "Ga", "N", "N", "N", "N", "Ga", "Ga", "Ga", "Ga", "N", "N", "N", "N", "Ga", "Ga", "Ga", "Ga", "N", "N", "N", "N", "Ga", "Ga", "Ga", "Ga", "N", "N", "N", "N", "Ga", "Ga", "Ga", "Ga", "Ga", "Ga", "N", "Ga", "N", "N", "Ga", "Sm", "Sm", "Sm", "N", "N", "N", "Sm", "Sm", "Sm", "N", "N", "Sm", "Sm", "Sm", "Sm", "Sm", "Sm"], "cartesian_positions_angstrom": [[0.575, 2.771, -15.853], [3.684, 0.897, -15.853], [-2.696, 4.641, -15.858], [4.774, 2.769, -13.047], [1.589, 4.608, -12.935], [1.592, 0.92, -12.677], [1.602, 2.663, -11.069], [0.087, 0.044, -11.065], [3.114, 0.043, -11.065], [4.788, 2.76, -10.803], [0.013, 1.836, -10.2], [3.187, 1.832, -10.199], [-1.588, 4.61, -10.197], [1.603, 4.596, -9.965], [-1.592, 4.619, -8.22], [3.178, 1.833, -8.221], [0.018, 1.834, -8.221], [1.597, 4.604, -7.82], [4.786, 2.762, -7.539], [0.038, 0.022, -7.413], [3.156, 0.022, -7.414], [1.598, 2.722, -7.413], [0.024, 0.014, -5.494], [4.784, 2.762, -5.576], [-0.021, 5.536, -5.495], [1.596, 2.736, -5.495], [1.596, 4.604, -4.882], [3.198, 1.846, -4.85], [-1.592, 4.594, -4.85], [-0.006, 1.846, -4.85], [1.594, 4.602, -2.917], [3.188, 1.841, -2.917], [-1.594, 4.602, -2.917], [0.0, 1.841, -2.917], [0.0, 0.0, -2.277], [4.783, 2.761, -2.277], [0.0, 5.522, -2.277], [1.594, 2.761, -2.277], [0.0, 0.0, -0.32], [4.783, 2.761, -0.32], [0.0, 5.522, -0.32], [1.594, 2.761, -0.32], [1.594, 4.602, 0.32], [3.188, 1.841, 0.32], [-1.594, 4.602, 0.32], [0.0, 1.841, 0.32], [1.594, 4.602, 2.277], [3.188, 1.841, 2.277], [-1.594, 4.602, 2.277], [0.0, 1.841, 2.277], [0.0, 0.0, 2.917], [4.783, 2.761, 2.917], [0.0, 5.522, 2.917], [1.594, 2.761, 2.917], [0.012, 0.011, 4.862], [4.764, 2.745, 4.906], [-0.009, 5.512, 4.848], [1.608, 2.778, 4.906], [1.601, 4.628, 5.57], [3.181, 1.814, 5.58], [-1.595, 4.596, 5.489], [0.01, 1.854, 5.501], [1.762, 1.932, 8.287], [-3.488, 5.339, 7.838], [-0.008, 1.767, 7.453], [3.509, 0.027, 7.762], [-1.58, 4.658, 7.482], [1.608, 5.216, 9.376], [4.999, 2.94, 8.396], [5.825, 1.407, 10.859], [-0.347, 5.174, 10.834], [2.662, 3.39, 10.815], [0.576, 3.326, 11.775], [3.77, 1.498, 11.804], [3.819, 5.135, 11.714], [0.538, 3.362, 13.934], [3.83, 1.467, 13.957], [3.739, 5.068, 13.893], [4.82, 3.312, 15.202], [1.65, 5.137, 15.207], [5.774, 1.457, 16.603], [2.772, 3.426, 16.601], [-0.421, 5.035, 16.61], [1.654, 5.159, 19.619], [1.65, 1.471, 19.53], [4.839, 3.313, 19.62]]}, "structure_relaxed_in_r2scan": {"lattice_angstrom": [[6.377, 0.0, 0.0], [-3.188, 5.523, 0.0], [-0.934, -1.183, 38.903]], "species": ["Sm", "Sm", "Sm", "Sm", "Sm", "Sm", "N", "N", "N", "N", "Ga", "Ga", "Ga", "Sm", "N", "N", "N", "N", "Ga", "Ga", "Ga", "Ga", "N", "N", "N", "N", "Ga", "Ga", "Ga", "Ga", "N", "N", "N", "N", "Ga", "Ga", "Ga", "Ga", "N", "N", "N", "N", "Ga", "Ga", "Ga", "Ga", "N", "N", "N", "N", "Ga", "Ga", "Ga", "Ga", "N", "N", "N", "N", "Ga", "Ga", "Ga", "Ga", "Ga", "Ga", "N", "Ga", "N", "N", "Ga", "Sm", "Sm", "Sm", "N", "N", "N", "Sm", "Sm", "Sm", "N", "N", "Sm", "Sm", "Sm", "Sm", "Sm", "Sm"], "cartesian_positions_angstrom": [[0.481, 2.731, -16.035], [3.651, 0.894, -16.049], [-2.765, 4.602, -16.031], [4.74, 2.776, -13.148], [1.487, 4.662, -13.123], [1.553, 0.959, -12.878], [1.599, 2.642, -11.09], [0.12, 0.083, -11.099], [3.075, 0.071, -11.107], [4.782, 2.768, -10.796], [0.024, 1.842, -10.237], [3.167, 1.83, -10.239], [-1.589, 4.636, -10.244], [1.607, 4.614, -10.025], [-1.595, 4.621, -8.212], [3.175, 1.832, -8.211], [0.015, 1.834, -8.213], [1.594, 4.603, -7.798], [4.783, 2.763, -7.564], [0.036, 0.022, -7.425], [3.151, 0.021, -7.425], [1.595, 2.72, -7.426], [0.02, 0.015, -5.488], [4.781, 2.763, -5.573], [-0.025, 5.538, -5.488], [1.592, 2.737, -5.488], [1.592, 4.604, -4.896], [3.194, 1.847, -4.858], [-1.596, 4.595, -4.858], [-0.01, 1.848, -4.858], [1.594, 4.602, -2.917], [3.188, 1.841, -2.917], [-1.594, 4.602, -2.917], [0.0, 1.841, -2.917], [0.0, 0.0, -2.277], [4.783, 2.761, -2.277], [0.0, 5.522, -2.277], [1.594, 2.761, -2.277], [0.0, 0.0, -0.32], [4.783, 2.761, -0.32], [0.0, 5.522, -0.32], [1.594, 2.761, -0.32], [1.594, 4.602, 0.32], [3.188, 1.841, 0.32], [-1.594, 4.602, 0.32], [0.0, 1.841, 0.32], [1.594, 4.602, 2.277], [3.188, 1.841, 2.277], [-1.594, 4.602, 2.277], [0.0, 1.841, 2.277], [0.0, 0.0, 2.917], [4.783, 2.761, 2.917], [0.0, 5.522, 2.917], [1.594, 2.761, 2.917], [0.015, 0.03, 4.841], [4.753, 2.767, 4.887], [0.007, 5.496, 4.851], [1.605, 2.775, 4.894], [1.628, 4.622, 5.594], [3.183, 1.808, 5.564], [-1.603, 4.616, 5.518], [-0.011, 1.87, 5.506], [1.59, 2.217, 8.297], [-3.609, 5.366, 7.834], [-0.099, 1.821, 7.446], [3.306, 0.332, 7.868], [-1.646, 4.727, 7.496], [1.445, 5.4, 9.339], [4.982, 3.042, 8.422], [5.722, 1.484, 10.954], [-0.478, 5.22, 10.909], [2.577, 3.44, 10.904], [0.496, 3.417, 11.906], [3.664, 1.56, 11.932], [3.697, 5.195, 11.839], [0.483, 3.41, 14.125], [3.757, 1.517, 14.146], [3.666, 5.102, 14.075], [4.736, 3.353, 15.578], [1.605, 5.157, 15.567], [5.702, 1.51, 16.877], [2.718, 3.468, 16.931], [-0.457, 5.064, 16.894], [1.599, 5.228, 19.99], [1.602, 1.515, 19.918], [4.803, 3.345, 19.999]]}}], "notes_on_the_results": {"notes": ["in cell 1 one or more of the contact's atoms have at least four N neighbours, as in their nitride, which the mixed layer's thickness can miss; the barrier is that of this reacted interface", "in cell 1 the two interfaces together hold much more N than the semiconductor's formula gives, as the search could add and remove atoms; a real contact with less N to draw on could have another barrier", "in its cell the two crystals have mixed, so the interface isn't abrupt: the barrier there is that of the mixed layer found, and not of the contact's own crystal and face, and the interface energy includes the heat of that reaction, as far as this thin cell and short search let it go", "the search could add or remove atoms at the chemical potentials given, as if from a reservoir, and the interface energy includes what that gained; had the two crystals been their only source, with pure elements left over, the same cells would give −1.35 J/m², or less if those elements reacted in turn"]}, "run_times": ["structure search with the learned potential PET-MAD (86 atoms): 453 s on 16 vCPUs (AMD EPYC).", "r²SCAN relaxation in our DFT code (86 atoms): 87 s on 16 vCPUs (AMD EPYC).", "r²SCAN single point in our DFT code (86 atoms): 330 s on 16 vCPUs (AMD EPYC)."]}